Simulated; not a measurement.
{"formula": "AuSn2", "space_group": "Pnnm", "property": "Bader charges", "method": {"name": "r²SCAN, with Bader's analysis of the density", "program": "our DFT code", "known_error": "In our tests on over 100 crystals, our DFT code's and VASP's mean charges of an element differed by 0.01 e in the median, and by about 0.3 e at most, in perchlorates, where our DFT code's match a calculation with all the electrons."}, "notes": ["A Bader charge is not an oxidation state: in a salt it's usually smaller, and in an alloy it also counts how the atoms share the space.", "Our own script averages the atoms' charges, and gives any maximum of the density on a bond between two like atoms of a non-metal or metalloid to those atoms.", "Electrons between the atoms, as in an electride, count as an atom's unless the density has a maximum there.", "The values leave out spin–orbit coupling."], "structure": {"cell": {"a": 5.613, "b": 6.979, "c": 3.875}, "sites": [["Au", "2a", 0, 0, 0], ["Sn", "4g", 0.1928, 0.3612, 0]], "relaxed_in": "r²SCAN", "starting_structure": "a calculated one from the Alexandria database"}, "values": {"mean_charges_e": {"Au": -1.0, "Sn": 0.5}, "mean_basin_volumes_Å3": {"Au": 26.0, "Sn": 24.9}}, "ground_state": {"method": "r²SCAN", "program": "our DFT code", "energy_above_hull_meV_per_atom": 0, "magnetic_order": "none"}, "run_times": {"this_property": ["Our DFT code, r²SCAN single point with Bader charges (6 atoms, 576 k-points): 22 s on 4 vCPUs (AMD EPYC)."]}}